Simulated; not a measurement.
{"formula": "Ge4SeS3", "space_group": "P-1", "property": "a dopant's or impurity's charge states, levels and formation energy", "of": {"defect": "interstitial Pd"}, "series": ["Guests between the atoms in Ge4SeS3 (P-1)", "Pd between the atoms in different crystals"], "results": {"r²SCAN+rVV10": {"method": {"name": "r²SCAN+rVV10 supercell at one k-point, searched from several starting structures in PBEsol, corrected for its size, and set against HSE06's band edges, with the energies of the states that are stable or nearly so from a larger supercell of 144 atoms at four k-points", "program": "VASP 6.6.1 for the supercells and the alignment of the band edges, and our DFT code for the host's permittivities, gap in HSE06 and competing phases, with our own scripts for the search, the relaxations and the size correction", "known_error": "As it's run here, against 10 measured levels of interstitials (all in Si or Ge), this method was 0.08 eV off on average, or 7% of the gap (18% at worst), where guessing mid-gap is 27% off. Any that it didn't find in the gap (2) count as at its edge. That passed our mark. As it's run here, against 33 measured levels of 4d and 5d metals on a site (21 in Si or Ge), this method was 0.18 eV off on average, or 14% of the gap (35% at worst), and mostly too high, where guessing mid-gap is 26% off. Any that it didn't find in the gap (5) count as at its edge. That passed our mark. The tests of the method as it's run here weren't blind: the calculation, and our rules for which values count, were refined after results on those cases had been seen, though nothing was fitted to them. Formation energies were checked only for 8 interstitial 3d metals in Si, and were 0.43 eV (16%) from measured ones on average, and mostly too low.", "formation_energies": "They are VASP's, all raised by 0.03 eV, which is our DFT code's difference from it on single points at a charge of 0, each with its own elements. That is because VASP's PAW files here are lighter."}, "values": {"host_band_gap_in_HSE06_eV": 1.62, "stable_charges": [2, 1, 0], "further_charges_may_be_stable": true, "transition_levels": [{"charges": "+2/+1", "above_valence_band_eV": 0.25, "below_conduction_band_eV": 1.36}, {"charges": "+1/0", "above_valence_band_eV": 0.3, "below_conduction_band_eV": 1.32}], "formation_energy_with_fermi_level_at_valence_band_top_eV": {"+4": 1.4, "+3": 1.03, "+2": 0.78, "+1": 1.04, "0": 1.33}, "formation_energy_with_fermi_level_in_mid_gap_eV": 1.33, "growth_for_these_energies": {"favours_the_defect": "most", "chemical_potentials_from_elements_at_0_K_eV": {"Pd": -0.94}, "in_equilibrium_with": ["the phases into which the crystal would decompose, in its place", "elemental Ge", "solid GeS₂ from the Materials Project", "solid PdGeS (structure by analogy)"]}, "unpaired_electrons": {"+2": 0, "+1": 1, "0": 0}, "capture_of_a_carrier": {"check_of_the_relaxation_energy": {"method": "r²SCAN+rVV10 in VASP, on its own structures, corrected for each cell's size", "in_the_first_supercell_at_one_k_point_eV": 0.36, "in_144_atoms_with_four_k_points_eV": 0.32}, "charge_before": 1, "captures": "electron", "zero_phonon_line_eV": 1.32, "relaxation_energy_eV": 0.36, "mean_phonon_energy_meV": null, "huang_rhys_factor": null, "classical_barrier_to_nonradiative_capture_eV": null, "emission_peak_if_radiative_eV": 0.96, "emission_width_at_300_K_eV": null}}, "bader_charges": {"method": "Bader's partition of r²SCAN+rVV10's density in our DFT code, on VASP's structures and spins, in units of e. They are usually much smaller than formal charges.", "by_the_cell's_charge": {"+2": {"guest": -0.02, "nearest_neighbours": [{"element": "Ge", "count": 3, "mean_charge": 0.95, "in_the_perfect_crystal": 0.82}, {"element": "S", "count": 3, "mean_charge": -0.79, "in_the_perfect_crystal": -0.86}]}, "+1": {"guest": -0.05, "nearest_neighbours": [{"element": "Ge", "count": 3, "mean_charge": 0.88, "in_the_perfect_crystal": 0.82}, {"element": "S", "count": 3, "mean_charge": -0.82, "in_the_perfect_crystal": -0.86}]}, "0": {"guest": -0.13, "nearest_neighbours": [{"element": "Ge", "count": 3, "mean_charge": 0.79, "in_the_perfect_crystal": 0.8}, {"element": "Se", "count": 1, "mean_charge": -0.66, "in_the_perfect_crystal": -0.68}, {"element": "S", "count": 1, "mean_charge": -0.82, "in_the_perfect_crystal": -0.86}]}}}, "second_code": {"method": "Our DFT code repeated the stable states in r²SCAN+rVV10 as single points on VASP's structures and spins, with its own PAW files and its own energies of the elements. It then searched each for a lower electronic state, with the spin free and the atoms held. The structures, the band edges, any change in a larger supercell and any hydrogen-like estimate are taken from the first calculation, so those aren't checked.", "levels_above_valence_band": {"(+2/+1)": {"VASP_eV": 0.25, "dft_eV": 0.25, "difference_as_percent_of_the_gap": -0.4}, "(+1/0)": {"VASP_eV": 0.3, "dft_eV": 0.32, "difference_as_percent_of_the_gap": 1.6}}, "formation_energy_from_the_elements_in_mid_gap": {"VASP_eV": 0.36, "dft_eV": 0.39, "difference_as_percent": 8.2}, "search_by_charge": {"+2": "It found no state more than 0.05 eV lower.", "+1": "It found no state more than 0.05 eV lower.", "0": "It found no state more than 0.05 eV lower."}}, "g0w0": {"method": "Our DFT code ran G₀W₀ from r²SCAN, without spin–orbit coupling, on the host's own cell, with a k-mesh of 3×3×2, and on the defect's closed shells, with the supercell's 64 sites and one k-point. A closed shell's quasiparticle gives the level with the atoms held, and our own code corrects that for the cell's size, taking its charge as a point. VASP's energy of the relaxation that follows is added where an electron leaves, and subtracted where one arrives. A level that takes several electrons at once is the mean of its steps. These levels weren't converged in the cell's size or checked against measurements, and a d or f level can depend strongly on the functional from which G₀W₀ starts.", "host's_gap_eV": 1.77, "levels": {"(+2/+1)": {"r²SCAN+rVV10's_level_as_percent_of_HSE06's_gap": 16, "G₀W₀'s_level_above_its_valence_band_eV": 0.3, "as_percent_of_its_gap": 17, "steps": [{"from_charge": 2, "to_charge": 1, "G₀W₀'s_level_with_the_atoms_held_eV": 0.6, "r²SCAN+rVV10's_relaxation_energy_eV": 0.27, "change_in_a_larger_supercell_eV": -0.04}]}, "(+1/0)": {"r²SCAN+rVV10's_level_as_percent_of_HSE06's_gap": 18, "G₀W₀'s_level_above_its_valence_band_eV": 0.34, "as_percent_of_its_gap": 19, "steps": [{"from_charge": 0, "to_charge": 1, "G₀W₀'s_level_with_the_atoms_held_eV": 0.18, "r²SCAN+rVV10's_relaxation_energy_eV": 0.15, "change_in_a_larger_supercell_eV": 0.01}]}}}}, "HSE06": {"method": {"name": "HSE06 supercell at one k-point, with the atoms relaxed from where r²SCAN+rVV10 left them after a search in PBEsol, and corrected for its size, with r²SCAN+rVV10's changes of energy in a larger supercell of 144 atoms at four k-points", "program": "Our DFT code, after the semilocal runs in VASP 6.6.1, with our own scripts for the search, the relaxations and the size correction", "known_error": "As it's run here, against 9 measured levels of interstitials (all in Si or Ge), this method was 0.13 eV off on average, or 12% of the gap (28% at worst), where guessing mid-gap is 26% off. Any that it didn't find in the gap (2) count as at its edge. That missed our pass mark, since it lacked over a fifth of the levels. It gave no value for 1 more. As it's run here, against 33 measured levels of 4d and 5d metals on a site (21 in Si or Ge), this method was 0.12 eV off on average, or 10% of the gap (32% at worst), and mostly too high, where guessing mid-gap is 26% off. Any that it didn't find in the gap (6) count as at its edge. That passed our mark. The tests of the method as it's run here weren't blind: the calculation, and our rules for which values count, were refined after results on those cases had been seen, though nothing was fitted to them."}, "values": {"host_band_gap_eV": 1.64, "stable_charges": [2, 1, 0], "further_charges_may_be_stable": true, "transition_levels": [{"charges": "+2/+1", "above_valence_band_eV": 0.29, "below_conduction_band_eV": 1.35}, {"charges": "+1/0", "above_valence_band_eV": 0.36, "below_conduction_band_eV": 1.28}], "capture_of_a_carrier": {"check_of_the_relaxation_energy": {"method": "r²SCAN+rVV10 in VASP, on its own structures, corrected for each cell's size", "in_the_first_supercell_at_one_k_point_eV": 0.36, "in_144_atoms_with_four_k_points_eV": 0.32}, "charge_before": 1, "captures": "electron", "zero_phonon_line_eV": 1.28, "relaxation_energy_eV": 0.36, "mean_phonon_energy_meV": null, "huang_rhys_factor": null, "classical_barrier_to_nonradiative_capture_eV": null, "emission_peak_if_radiative_eV": 0.92, "emission_width_at_300_K_eV": null}}}, "DD-RSH-CAM": {"method": {"name": "DD-RSH-CAM supercell at one k-point, with the atoms relaxed from where r²SCAN+rVV10 left them after a search in PBEsol, and corrected for its size, with r²SCAN+rVV10's changes of energy in a larger supercell of 144 atoms at four k-points", "program": "Our DFT code, after the semilocal runs in VASP 6.6.1, with our own scripts for the search, the relaxations and the size correction", "known_error": "As it's run here, against 9 measured levels of interstitials (all in Si or Ge), this method was 0.23 eV off on average, or 20% of the gap (54% at worst), and mostly too high, where guessing mid-gap is 26% off. Any that it didn't find in the gap (2) count as at its edge. That missed our pass mark, since it lacked over a fifth of the levels. It gave no value for 1 more. As it's run here, against 31 measured levels of 4d and 5d metals on a site (21 in Si or Ge), this method was 0.17 eV off on average, or 13% of the gap (32% at worst), and mostly too high, where guessing mid-gap is 25% off. Any that it didn't find in the gap (6) count as at its edge. That passed our mark. It gave no value for 2 more. The tests of the method as it's run here weren't blind: the calculation, and our rules for which values count, were refined after results on those cases had been seen, though nothing was fitted to them."}, "values": {"host_band_gap_eV": 1.57, "stable_charges": [2, 1, 0], "further_charges_may_be_stable": true, "transition_levels": [{"charges": "+2/+1", "above_valence_band_eV": 0.28, "below_conduction_band_eV": 1.3}, {"charges": "+1/0", "above_valence_band_eV": 0.39, "below_conduction_band_eV": 1.18}], "capture_of_a_carrier": {"check_of_the_relaxation_energy": {"method": "r²SCAN+rVV10 in VASP, on its own structures, corrected for each cell's size", "in_the_first_supercell_at_one_k_point_eV": 0.36, "in_144_atoms_with_four_k_points_eV": 0.32}, "charge_before": 1, "captures": "electron", "zero_phonon_line_eV": 1.18, "relaxation_energy_eV": 0.34, "mean_phonon_energy_meV": null, "huang_rhys_factor": null, "classical_barrier_to_nonradiative_capture_eV": null, "emission_peak_if_radiative_eV": 0.84, "emission_width_at_300_K_eV": null}}}}, "agreement": "The functionals r²SCAN+rVV10, HSE06 and DD-RSH-CAM agree that this defect can turn positive (a donor level), and that it is stable at a charge of +2, +1 and 0. A level counts here however deep it is, and needn't dope the crystal. Further charges may be stable in each. Of the levels that can be compared, (+1/0) differs most: r²SCAN+rVV10, HSE06 and DD-RSH-CAM put it 19%, 22% and 25% of the way up their gaps, and differ by 6% of the gap. These results aren't independent: the hybrids start from r²SCAN+rVV10's structures and spins, or from each other's, and try no other charge, and r²SCAN+rVV10 takes HSE06's band edges.", "formation_energy_from_the_elements_in_mid_gap": {"about": "The guest comes from its element at 0 K, and any atom that it replaces returns to its own, so no compound limits their chemical potentials. The Fermi level is in the middle of HSE06's gap, and each method has its own lowest charge there. The elements have r²SCAN's structures and magnetic orders in each method, but for weak moments and moves worth under 0.05 eV, and any change that r²SCAN found in a larger supercell is added in each. Unless it's noted otherwise, the r²SCAN and rev-vdW-DF2 values are VASP's, shifted by our DFT code's difference from it on single points in r²SCAN. The HSE06 value comes from the same code and supercells as its levels, with no dispersion forces. The rev-vdW-DF2 value comes from single points in VASP on r²SCAN's structures and spins, at each charge within 0.5 eV of the lowest in r²SCAN. HSE06's and rev-vdW-DF2's formation energies haven't been checked against measurements. HSE06's value rests on elemental Pd, and a hybrid is poorly suited to a metal with partly filled d bands.", "r²SCAN+rVV10": {"program": "VASP, shifted towards our DFT code", "charge": 0, "energy_eV": 0.39}, "HSE06": {"program": "our DFT code", "charge": 0, "energy_eV": 0.19, "by_charge_with_fermi_level_at_valence_band_top_eV": {"+2": -0.46, "+1": -0.17, "0": 0.19}}, "rev-vdW-DF2": {"program": "VASP, shifted towards our DFT code", "charge": 0, "energy_eV": 0.4}, "agreement": {"on_the_sign": "they agree", "spread_eV": 0.21, "spread_as_percent_of_the_mean_size": 64}}, "explaining_quantities": {"about": "These are for the first supercell, and the charges that came out stable, except those whose energy is only an estimate. Each functional relaxes from the last one's structure, and stops once it's predicted to gain under 8 meV more (16 in r²SCAN, after its first step), so distances may be a few hundredths of an Å off its own minimum, or still the last one's. One k-point can split bonds that should be equal, by as much as 6% for a soft centre in a narrow gap, and so a splitting of that size doesn't show a real distortion. A guest's move off its site may be false too. Orbitals are Kohn–Sham ones at the supercell's one k-point, which misses the band edges, and count from that functional's own valence-band top with no correction for the cell's charge, so they aren't transition levels. The nearest atoms needn't all be bonded.", "host_band_edges_on_r²SCAN+rVV10's_structure_with_the_mean_potentials_aligned": {"r²SCAN+rVV10": {"valence_band_top_eV": 0.0, "conduction_band_bottom_eV": 1.24}, "HSE06": {"valence_band_top_eV": -0.19, "conduction_band_bottom_eV": 1.43}}, "host_static_permittivity_in_r²SCAN_principal_values": [16.8, 17.2, 20.9], "r²SCAN+rVV10": {"moments_and_shares": "within VASP's atomic spheres", "by_charge": {"+2": {"nearest_atoms_Å": {"Ge": [2.37, 2.43, 2.5], "S": [2.38, 2.53, 2.87]}, "largest_move_of_a_host_atom_Å": 0.5, "the_cell's_moment_μB": 0, "highest_filled_orbital": {"eV": -0.26, "percent_on_the_guest": 10}, "lowest_empty_orbital": {"eV": 0.53, "percent_on_the_guest": 25}}, "+1": {"nearest_atoms_Å": {"S": [2.34, 2.59, 2.86], "Ge": [2.37, 2.44, 2.53]}, "largest_move_of_a_host_atom_Å": 0.52, "the_cell's_moment_μB": 1, "moment_on_the_guest_μB": 0.2, "highest_filled_orbital": {"eV": 0.2, "percent_on_the_guest": 21}, "lowest_empty_orbital": {"eV": 0.45, "percent_on_the_guest": 26}}, "0": {"nearest_atoms_Å": {"S": [2.31, 2.85], "Ge": [2.43, 2.48, 2.49], "Se": [2.81]}, "largest_move_of_a_host_atom_Å": 0.72, "the_cell's_moment_μB": 0, "highest_filled_orbital": {"eV": 0.1, "percent_on_the_guest": 17}, "lowest_empty_orbital": {"eV": 1.28, "percent_on_the_guest": 13}}}}, "HSE06": {"moments_and_shares": "Hirshfeld's and Voronoi's, in our DFT code", "by_charge": {"+2": {"nearest_atoms_Å": {"S": [2.36, 2.53, 2.91], "Ge": [2.39, 2.43, 2.53]}, "largest_move_of_a_host_atom_Å": 0.5, "the_cell's_moment_μB": 0, "highest_filled_orbital": {"eV": -0.27, "percent_on_the_guest": 4}, "lowest_empty_orbital": {"eV": 0.96, "percent_on_the_guest": 18}}, "+1": {"nearest_atoms_Å": {"S": [2.34, 2.6, 2.88], "Ge": [2.39, 2.46, 2.54]}, "largest_move_of_a_host_atom_Å": 0.51, "the_cell's_moment_μB": 1, "moment_on_the_guest_μB": 0.24, "highest_filled_orbital": {"eV": 0.24, "percent_on_the_guest": 14}, "lowest_empty_orbital": {"eV": 0.88, "percent_on_the_guest": 19}}, "0": {"nearest_atoms_Å": {"S": [2.29], "Ge": [2.44, 2.5, 2.5], "Se": [2.8]}, "largest_move_of_a_host_atom_Å": 0.71, "the_cell's_moment_μB": 0, "highest_filled_orbital": {"eV": 0.14, "percent_on_the_guest": 11}, "lowest_empty_orbital": {"eV": 1.68, "percent_on_the_guest": 6}}}}, "DD-RSH-CAM": {"moments_and_shares": "Hirshfeld's and Voronoi's, in our DFT code", "by_charge": {"+2": {"nearest_atoms_Å": {"S": [2.36, 2.55, 2.92], "Ge": [2.39, 2.44, 2.53]}, "largest_move_of_a_host_atom_Å": 0.51, "the_cell's_moment_μB": 0, "highest_filled_orbital": {"eV": -0.26, "percent_on_the_guest": 2}, "lowest_empty_orbital": {"eV": 0.98, "percent_on_the_guest": 16}}, "+1": {"nearest_atoms_Å": {"S": [2.35, 2.62, 2.89], "Ge": [2.39, 2.47, 2.54]}, "largest_move_of_a_host_atom_Å": 0.51, "the_cell's_moment_μB": 1, "moment_on_the_guest_μB": 0.27, "highest_filled_orbital": {"eV": 0.19, "percent_on_the_guest": 12}, "lowest_empty_orbital": {"eV": 0.95, "percent_on_the_guest": 17}}, "0": {"nearest_atoms_Å": {"S": [2.29], "Ge": [2.45, 2.5, 2.5], "Se": [2.82]}, "largest_move_of_a_host_atom_Å": 0.71, "the_cell's_moment_μB": 0, "highest_filled_orbital": {"eV": 0.12, "percent_on_the_guest": 10}, "lowest_empty_orbital": {"eV": 1.65, "percent_on_the_guest": 5}}}}}, "structure": {"host": {"relaxed_in": "r²SCAN+rVV10", "relaxed_by": "our DFT code", "cell": {"a": 5.773, "b": 5.773, "c": 11.269, "alpha": 101.96, "beta": 101.63, "gamma": 101.46}, "sites": [["Ge", "2i", 0.1141, 0.2519, 0.1172], ["Ge", "2i", 0.2436, 0.6238, 0.6297], ["Ge", "2i", 0.2426, 0.8629, 0.371], ["Ge", "2i", 0.3783, 0.2491, 0.8775], ["Se", "2i", 0.299, 0.2985, 0.3499], ["S", "2i", 0.1939, 0.2135, 0.657], ["S", "2i", 0.2077, 0.6946, 0.1495], ["S", "2i", 0.2966, 0.8087, 0.8512]], "starting_structure": "an ordered model of a disordered alloy, made by putting other elements into a structure from the Materials Project or the Crystallography Open Database and relaxing it with the learned potential PET-OMat"}, "defect_in_r²SCAN+rVV10": {"supercell_vectors_Å": [[2.353, -11.303, 0.0], [-11.546, -0.059, -0.001], [-3.515, 2.827, -10.665]], "the_16_nearest_atoms_from_the_guest_by_charge_Å": {"+2": [["Ge", 1.32, -1.24, -1.53], ["S", -1.44, 0.73, 1.75], ["Ge", -1.02, -1.56, 1.56], ["Ge", 1.89, 1.02, 1.27], ["S", 0.03, 1.99, -1.56], ["S", -2.27, -0.63, -1.64], ["Ge", -2.43, 1.78, -1.36], ["S", 2.55, -2.26, 1.66], ["S", 3.56, -0.7, -1.61], ["Se", 0.7, -0.77, -3.84], ["S", 1.45, 3.38, 1.59], ["Ge", 3.42, 1.75, -1.32], ["S", 1.31, -3.53, -1.61], ["Se", 1.81, 0.64, 3.75], ["Ge", -1.13, -3.87, -1.27], ["S", -3.22, -2.28, 1.62]], "+1": [["S", -1.49, 0.55, 1.72], ["Ge", 1.34, -1.26, -1.5], ["Ge", 1.86, 0.96, 1.25], ["Ge", -1.01, -1.84, 1.42], ["S", 0.01, 2.01, -1.62], ["S", -2.24, -0.69, -1.64], ["Ge", -2.42, 1.73, -1.37], ["S", 2.51, -2.33, 1.64], ["S", 1.41, 3.32, 1.59], ["Se", 0.71, -0.84, -3.84], ["S", 3.61, -0.77, -1.64], ["Ge", 3.44, 1.67, -1.32], ["S", 1.3, -3.58, -1.61], ["Se", 1.78, 0.57, 3.74], ["Ge", -1.13, -3.95, -1.26], ["S", -0.38, -2.3, 3.68]], "0": [["S", -1.38, 1.07, -1.51], ["Ge", 1.38, -1.15, 1.63], ["Ge", 1.99, 0.97, -1.13], ["Ge", -0.51, -2.14, -1.17], ["Se", -2.02, -0.69, 1.82], ["S", 0.15, 2.18, 1.82], ["Ge", -2.25, 1.85, 1.6], ["Se", 2.68, -2.18, -1.48], ["Se", 1.47, 3.46, -1.45], ["Se", -3.08, -2.18, -1.44], ["S", 0.88, -0.67, 3.89], ["S", 1.97, 0.63, -3.52], ["S", 1.4, -3.47, 1.81], ["S", -0.24, -2.13, -3.58], ["Ge", -1.36, 1.04, -3.84], ["Se", 3.8, -0.7, 1.72]]}}}, "notes": {"on all the methods": ["Charges from +4 to 0 were calculated, in a supercell of 64 atoms whose images lie 11.5 Å apart. There, at one mean-value k-point, away from Γ, VASP relaxed 177 defect structures with PBEsol, and then, with r²SCAN+rVV10, the best at each charge that the defect held. A relaxation stops, often at its first step in the second functional, once it is predicted to gain under 4 meV more in the first or 8 meV in the second (16 after its first step), and that gain is counted. One that runs out of steps may have up to 50 meV left. The size correction (after Kumagai and Oba) uses a static permittivity of 17 to 21 by axis. Of the structures in PBEsol, 96 began from random places, at charges of +3, +2, +1 and 0, and nine of these came to no usable end. An earlier best structure at each such charge was also relaxed further in PBEsol, towards a tolerance of 0.2 meV. Where PBEsol left other forms near the best there, the lowest few were relaxed in r²SCAN+rVV10 too. Last, three in PBEsol began from the best structure of a nearby charge. That stage, with its finds carried to nearby charges, lowered the first supercell's own state by 0.10 eV at +4 and 0.06 eV at +3. Since the first supercell's size can decide between close structures, two more of them, at charges of +2 and +1, were relaxed in r²SCAN+rVV10 in a larger one too. No clearly lower state came of that.", "Only its likeliest places and some random ones were calculated, so a lower one may have been missed.", "A guest that takes a host atom's site, and leaves that atom between the others, can count as this defect too, but the search often misses such forms. The values aren't compared with those of the two as separate defects, which may cost less.", "Only the nearest neighbours are listed, so longer bonds may be left out.", "Every value leaves out spin–orbit coupling, which in r²SCAN+rVV10 hardly changes the host's gap.", "The host was relaxed with its symmetry kept. On a coarser k-mesh that both codes took, VASP's gap with the supercell's PAW files differs from our DFT code's in HSE06 by +0.005 eV (+0.3%), and in DD-RSH-CAM by +0.045 eV (+2.9%). The conduction-band bottom is set by our DFT code's gap, so depths below it from VASP's cells would change by as much against VASP's own.", "DD-RSH-CAM's share of exact exchange comes from the electronic permittivity in r²SCAN, and wasn't made self-consistent. Fitted to the screening in the random-phase approximation on r²SCAN's bands, its inverse range is 1.26 Å⁻¹.", "The search can still miss a lower structure. In 91 settled defects of a random sample, twelve further random starting structures at each charge that they held lowered the least energy at some Fermi level by over 0.1 eV in 11, in r²SCAN's first supercell. The median of those falls was 0.4 eV (17% of the gap), and the largest 1.9 eV. Counting unstable charges too, 27 of 424 states fell by over 0.1 eV. This record's search had one more round than was tested there, and how often that still misses a structure wasn't measured.", "At a charge of +4 and +3, the search's last stage replaced its earlier state, for a gain of under 0.5 eV. That earlier state could still be the lower in a larger supercell or a hybrid.", "To scale any error here, 0.1 eV is 6.2% of this crystal's gap in HSE06. The tests and other runs of ours that the methods' notes cite mostly used earlier builds of the programs."], "on r²SCAN+rVV10": ["Aligned by the mean electrostatic potential, HSE06's valence-band top lies 0.19 eV below r²SCAN+rVV10's, and its conduction-band bottom 0.19 eV above r²SCAN+rVV10's, whose gap is 1.24 eV with the supercell's settings. Unless it is said below, a deep level stays put while those edges move, so its depth changes by that edge's shift.", "With r²SCAN+rVV10, VASP also relaxed the states that are stable or nearly so in a larger supercell, of 144 atoms whose images lie 15.3 Å apart, and corrected them likewise. That changed their energies by +0.06 eV at +2, +0.02 eV at +1 and +0.03 eV at 0. In that cell they and the perfect crystal were last relaxed with four k-points in place of one, which by itself changed their energies by up to 0.02 eV. One more state was run in that cell, but at a charge of +3, a carrier that was held in the first cell didn't stay localised there by our test, which can be too strict, so its energy is less sure. The results include those changes, while the structures and the relaxation that follows a capture are the first cell's. Any other charge takes the change of the nearest one that was repeated. Counting from the valence-band top, the first cell alone gave (+2/0) at 0.29 eV.", "At a charge of +2, it has 3 Ge at 2.37 to 2.50 Å and 3 S at 2.38 to 2.87 Å. At a charge of +1, with one unpaired electron, it has 3 S at 2.34 to 2.86 Å and 3 Ge at 2.37 to 2.53 Å. At a charge of 0, it has 1 S at 2.31 Å, 3 Ge at 2.43 to 2.49 Å and 1 Se at 2.81 Å, and one S atom has moved 0.7 Å away from it.", "At a charge of +4 it or the atoms near it can rearrange, but the best such structure that was found misses being stable by 0.62 eV where it comes nearest: it has 3 Ge at 2.41 to 2.55 Å and 3 S at 2.45 to 2.56 Å, and one Ge atom has moved 0.8 Å away from it.", "These energies put the crystal 27 meV per atom above its competing phases of other formulas, which is within the functional's error, so it is taken as level with them, which narrows the chemical potentials' range or fixes them. From its element at 0 K, whatever else that would form, it costs 0.94 eV less.", "At a charge of +1 the defect can capture an electron from the conduction-band bottom, which frees 1.32 eV. The atoms then rearrange, by 61.1 amu^½ Å in mass-weighted distance, and give 0.36 eV to phonons, so the emission peaks at 0.96 eV. Of that relaxation, 0.05 eV is the correction for the cell's size, mostly for the ions' polarisation beyond it. The motion and its forces are only those within the cell. An atom moves by 1.5 Å or more, even to the nearest copy of the final structure. Any error in HSE06's gap passes into these energies. So this capture's relaxation probably includes a step from one well to another, which one pair of parabolas doesn't describe, and no phonon energy, Huang–Rhys factor, barrier or width is given. This isn't the light of a transition within Pd's own d or f shells, which wasn't calculated. In our tests of an earlier version of this method in GaN, emission peaks were 0.15 to 0.9 eV too low, or 4 to 26% of its gap.", "Where Pd has a partly filled d or f shell, its levels are less sure, since r²SCAN misplaces such a shell. No run was made at a negative charge, since the search stops where PBEsol shows no level of the defect's own for more electrons, so such a state isn't ruled out. That near the valence-band top, and at so high a charge, (+2/+1) may not lie in the gap at all, given the error of the correction for the cell's size.", "The size correction reaches 1.7 eV in the first supercell, so the energy at a charge of +4 is less sure. The charge +1 is stable by only 0.02 eV, which is within this method's error, so it may not be stable at all.", "The chemical potentials rest on energies at 0 K in r²SCAN+rVV10, by our DFT code, of the elements, the host and any competing phases, each relaxed within its symmetry and searched for lower magnetic states in small cells. Those phases were picked from lists of known and predicted crystals by earlier calculations and learned potentials' estimates, so one may have been missed. Unmeasured cells that seem to be only the host with a little of the guest weren't counted.", "The potentials depend on a compound of which our lists have no measured structure. If it isn't really so stable, the defect would usually cost less."], "on HSE06": ["Our DFT code then relaxed the perfect cell and five of the defect's structures in HSE06, on the same lattice but without dispersion forces. The perfect cell's atoms moved by up to 0.02 Å, which gained 0.02 eV, and the defect's structures were given the same moves beforehand. The valence-band top and the gap of 1.64 eV are HSE06's by our DFT code for the crystal's own cell, whose atoms were relaxed likewise, but on a k-mesh and with its symmetry kept. That widened the gap by 0.02 eV.", "At each structure's end our DFT code searched for a lower electronic state, with the net spin free. The atoms were held in that search, so it can miss a state that is lower only once they have moved. For the states that count it found none more than 0.03 eV lower.", "With r²SCAN+rVV10, VASP also relaxed the states that are stable or nearly so in a larger supercell, of 144 atoms whose images lie 15.3 Å apart, and corrected them likewise. That changed their energies by +0.06 eV at +2, +0.02 eV at +1 and +0.03 eV at 0. In that cell they and the perfect crystal were last relaxed with four k-points in place of one, which by itself changed their energies by up to 0.02 eV. One more state was run in that cell, but at a charge of +3, a carrier that was held in the first cell didn't stay localised there by our test, which can be too strict, so its energy is less sure. HSE06 wasn't run in that cell, and its energies at those charges are given the same changes. Any other charge takes the change of the nearest one that was repeated.", "As the Fermi level rises through the gap, the defect's charge goes from +2 to +1, then 0. (+2/+1) lies 0.29 eV above the valence-band top and 1.35 eV below the conduction-band bottom. (+1/0) lies 0.36 eV above the valence-band top and 1.28 eV below the conduction-band bottom. No negative state was found to be stable in the gap.", "Counting from the valence-band top, the study from r²SCAN+rVV10's energies, in HSE06's gap of 1.62 eV on r²SCAN's structure, has (+2/+1) at 0.25 eV; (+1/0) at 0.30 eV.", "At a charge of +2, it has 2 S at 2.36 to 2.53 Å and 3 Ge at 2.39 to 2.53 Å. At a charge of +1, with one unpaired electron and 35% of the atoms' spin on one Pd and one Ge, it has 2 S at 2.34 to 2.60 Å and 3 Ge at 2.39 to 2.54 Å. At a charge of 0, it has 1 S at 2.29 Å, 3 Ge at 2.44 to 2.50 Å and 1 Se at 2.80 Å, and one S atom has moved 0.7 Å away from it.", "At a charge of +4 it can rearrange, but the best such structure that was found misses being stable by 0.66 eV where it comes nearest: it has 3 S at 2.43 to 2.53 Å and 3 Ge at 2.44 to 2.56 Å, and 2 Ge atoms have moved 0.7 to 0.8 Å off their sites.", "The defect's own relaxation in HSE06 gained 0.05 eV at +4, 0.04 eV at +3, 0.03 eV at +2, 0.02 eV at +1 and 0.02 eV at 0.", "At a charge of +1 the defect can capture an electron from the conduction-band bottom, which frees 1.28 eV. The atoms then rearrange, by 61.1 amu^½ Å in mass-weighted distance, and give 0.36 eV to phonons, so the emission peaks at 0.92 eV. Of that relaxation, 0.06 eV is the correction for the cell's size, mostly for the ions' polarisation beyond it. The motion and its forces are only those within the cell. An atom moves by 1.5 Å or more, even to the nearest copy of the final structure. Any error in HSE06's gap passes into these energies. So this capture's relaxation probably includes a step from one well to another, which one pair of parabolas doesn't describe, and no phonon energy, Huang–Rhys factor, barrier or width is given. This isn't the light of a transition within Pd's own d or f shells, which wasn't calculated. This hybrid's light, as it's calculated here, wasn't checked against measurement.", "Where Pd has a partly filled d or f shell, its levels are less sure, since its starting structures and spins come from semilocal functionals, and a hybrid too can misplace such a shell. No run was made at a negative charge, since the search stops where PBEsol shows no level of the defect's own for more electrons, so such a state isn't ruled out. That near the valence-band top, and at so high a charge, (+2/+1) may not lie in the gap at all, given the error of the correction for the cell's size.", "The charge +1 is stable by only 0.04 eV, which is within this method's error, so it may not be stable at all."], "on DD-RSH-CAM": ["Our DFT code then relaxed the perfect cell and five of the defect's structures in DD-RSH-CAM, on the same lattice but without dispersion forces. The perfect cell's atoms moved by up to 0.01 Å, which gained 0.01 eV, and the defect's structures were given the same moves beforehand. The valence-band top and the gap of 1.57 eV are DD-RSH-CAM's by our DFT code for the crystal's own cell, whose atoms were relaxed likewise, but on a k-mesh and with its symmetry kept. That widened the gap by 0.01 eV. DD-RSH-CAM's share of exact exchange falls from 100% at short range to 9% at long range, which is the inverse of the crystal's electronic permittivity, and is half way between at 0.4 Å.", "At each structure's end our DFT code searched for a lower electronic state, with the net spin free. The atoms were held in that search, so it can miss a state that is lower only once they have moved. For the states that count it found none more than 0.03 eV lower.", "With r²SCAN+rVV10, VASP also relaxed the states that are stable or nearly so in a larger supercell, of 144 atoms whose images lie 15.3 Å apart, and corrected them likewise. That changed their energies by +0.06 eV at +2, +0.02 eV at +1 and +0.03 eV at 0. In that cell they and the perfect crystal were last relaxed with four k-points in place of one, which by itself changed their energies by up to 0.02 eV. One more state was run in that cell, but at a charge of +3, a carrier that was held in the first cell didn't stay localised there by our test, which can be too strict, so its energy is less sure. DD-RSH-CAM wasn't run in that cell, and its energies at those charges are given the same changes. Any other charge takes the change of the nearest one that was repeated.", "As the Fermi level rises through the gap, the defect's charge goes from +2 to +1, then 0. (+2/+1) lies 0.28 eV above the valence-band top and 1.30 eV below the conduction-band bottom. (+1/0) lies 0.39 eV above the valence-band top and 1.18 eV below the conduction-band bottom. No negative state was found to be stable in the gap.", "Counting from the valence-band top, the study from r²SCAN+rVV10's energies, in HSE06's gap of 1.6 eV, has (+2/+1) at 0.25 eV; (+1/0) at 0.30 eV. That puts (+2/+1) 1.36 eV and (+1/0) 1.32 eV below HSE06's conduction-band bottom.", "At a charge of +2, it has 2 S at 2.36 to 2.55 Å and 3 Ge at 2.39 to 2.53 Å. At a charge of +1, with one unpaired electron, it has 2 S at 2.35 to 2.62 Å and 3 Ge at 2.39 to 2.54 Å. At a charge of 0, it has 1 S at 2.29 Å, 3 Ge at 2.45 to 2.50 Å and 1 Se at 2.82 Å, and one S atom has moved 0.7 Å away from it.", "At a charge of +4 it can rearrange, but the best such structure that was found misses being stable by 0.67 eV where it comes nearest: it has 3 Ge at 2.44 to 2.56 Å and 3 S at 2.44 to 2.55 Å, and 2 Ge atoms have moved 0.7 to 0.8 Å off their sites.", "The defect's own relaxation in DD-RSH-CAM gained 0.04 eV at +4, 0.03 eV at +3, 0.03 eV at +2, 0.03 eV at +1 and 0.02 eV at 0.", "At a charge of +1 the defect can capture an electron from the conduction-band bottom, which frees 1.18 eV. The atoms then rearrange, by 61.0 amu^½ Å in mass-weighted distance, and give 0.34 eV to phonons, so the emission peaks at 0.84 eV. Of that relaxation, 0.06 eV is the correction for the cell's size, mostly for the ions' polarisation beyond it. The motion and its forces are only those within the cell. An atom moves by 1.5 Å or more, even to the nearest copy of the final structure. Any error in DD-RSH-CAM's gap passes into these energies. So this capture's relaxation probably includes a step from one well to another, which one pair of parabolas doesn't describe, and no phonon energy, Huang–Rhys factor, barrier or width is given. This isn't the light of a transition within Pd's own d or f shells, which wasn't calculated. This hybrid's light, as it's calculated here, wasn't checked against measurement.", "Where Pd has a partly filled d or f shell, its levels are less sure, since its starting structures and spins come from semilocal functionals, and a hybrid too can misplace such a shell. No run was made at a negative charge, since the search stops where PBEsol shows no level of the defect's own for more electrons, so such a state isn't ruled out. That near the valence-band top, and at so high a charge, (+2/+1) may not lie in the gap at all, given the error of the correction for the cell's size.", "The charge +1 is stable by only 0.05 eV, which is within this method's error, so it may not be stable at all."]}, "run_times": ["HSE06 single point, with a search for lower states, in our DFT code, 2 runs (64 to 65 atoms): 136 to 770 s each on 8 vCPUs (AMD EPYC, Intel Xeon).", "HSE06 relaxation, with a search for lower states, in our DFT code, 7 runs (64 to 65 atoms): 331 to 1,519 s each on 8 vCPUs (AMD EPYC, Intel Xeon).", "HSE06 band edges of the host in our DFT code, 2 runs (16 atoms): 30 to 55 s each on 16 vCPUs (AMD EPYC).", "HSE06 relaxation of the host's own cell in our DFT code (16 atoms): 64 s on 8 vCPUs (Intel Xeon).", "DD-RSH-CAM single point, with a search for lower states, in our DFT code, 2 runs (64 to 65 atoms): 174 to 737 s each on 8 vCPUs (AMD EPYC, Intel Xeon).", "DD-RSH-CAM relaxation, with a search for lower states, in our DFT code, 7 runs (64 to 65 atoms): 250 to 1,564 s each on 8 vCPUs (AMD EPYC, Intel Xeon).", "DD-RSH-CAM band edges of the host in our DFT code, 2 runs (16 atoms): 67 to 84 s each on 16 vCPUs (Intel Xeon).", "DD-RSH-CAM relaxation of the host's own cell in our DFT code (16 atoms): 215 s on 8 vCPUs (Intel Xeon).", "HSE06 single point of a reference in our DFT code (1 atoms): 12 s on 8 vCPUs (AMD EPYC).", "r²SCAN+rVV10 single point, with a search for lower states, in our DFT code, 4 runs (64 to 65 atoms): 59 to 96 s each on 8 vCPUs (AMD EPYC).", "r²SCAN+rVV10 single point of a reference in our DFT code (1 atoms): 4 s on 8 vCPUs (AMD EPYC).", "G₀W₀ of the host in our DFT code (16 atoms): 107 s on 16 vCPUs (Intel Xeon).", "G₀W₀ of a doped supercell in our DFT code, 2 runs (65 atoms): 95 to 96 s each on 16 vCPUs (AMD EPYC)."]}